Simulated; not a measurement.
{"formula": "ZrSiS", "space_group": "P4/nmm", "property": "sound speeds, the Debye temperature, and rough estimates of the thermal conductivity", "method": {"name": "Christoffel's equation for sound, starting from the crystal as relaxed in BEEF-vdW", "program": "VASP 6.6.1", "run_in": "BEEF-vdW", "by_quantity": ["Debye temperature, longitudinal speed of sound, transverse speed of sound: BEEF-vdW, from the elastic constants"], "in_general": "The elastic constants, from strained cells in the ground state's own method, give the speeds and the Debye temperature. Cahill's model gives the conductivity of a glass, and Slack's formula a rough one for the crystal, with no scattering calculated and the anharmonicity guessed from Poisson's ratio. In our test on 51 measured crystals, with r²SCAN's elastic constants, Slack's was typically off by a factor of 2.6, either way. The ground state's own program gives the stresses. Our own scripts fit the elastic constants to them, and apply the published formulas."}, "structure": {"origin_choice": 2, "cell": {"a": 3.553, "c": 8.181}, "sites": [["Zr", "2c", 0.25, 0.25, 0.2672], ["Si", "2a", 0.75, 0.25, 0], ["S", "2c", 0.25, 0.25, 0.6235]], "relaxed_in": "BEEF-vdW", "starting_structure": "a measured one from the Crystallography Open Database"}, "values": {"longitudinal_sound_speed_of_a_polycrystal_in_km/s": 6.99, "shear_sound_speed_of_a_polycrystal_in_km/s": 4.22, "Debye_mean_of_the_sound_speeds_in_km/s": 4.63, "highest_sound_speed_in_any_direction_in_km/s": 7.69, "lowest_sound_speed_in_any_direction_in_km/s": 3.61, "acoustic_impedance_of_a_polycrystal_in_MRayl": 34.0, "Debye_temperature_from_the_elastic_constants_in_K": 533, "least_lattice_thermal_conductivity_at_300_K_by_Cahill's_model_in_W/(m_K)": 1.08, "lattice_thermal_conductivity_at_300_K_by_Slack's_formula_in_W/(m_K)": null}, "notes_on_the_results": {"notes": ["Sound, from the elastic constants by VASP's BEEF-vdW: in a polycrystal 6.99 km/s lengthwise and 4.22 in shear, from a bulk modulus of 122 GPa, a shear modulus of 86.6 GPa and a density of 4.87 g/cm³. Its acoustic impedance is 34.0 MRayl.", "The three waves' speeds in km/s are 7.24, 5.07 and 4.20 along a; 5.84, 4.20 and 4.20 along c. Over all directions they range from 3.61 to 7.69.", "Debye temperature: 533 K, from a mean speed of 4.63 km/s, which is over the single crystal's directions and weights the slowest waves most.", "Cahill's model gives 1.08 W/(m K) at 300 K for the conductivity that its lattice would have as a glass, which is roughly the least that it could have.", "In BEEF-vdW it is a metal, whose electrons carry and scatter heat, so Slack's estimate is left out."]}, "run_times": {"this_calculation": ["The learned potential PET-OMat, finite-difference Hessian to precondition DFT's relaxation, 4 runs (6 atoms): 11 to 12 s each on 4 vCPUs (AMD EPYC), summing to 46 s.", "VASP, BEEF-vdW relaxation in a fixed cell for the elastic constants, 4 runs (6 atoms, 3,249 k-points, 3 steps): 5.0 to 23 min each on 16 vCPUs, summing to 49 min.", "Together these used 13 vCPU-hours."]}}